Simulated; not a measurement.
{"formula": "CaAg(CO3)2", "space_group": "C2/c", "property": "dielectric response", "method": {"name": "r²SCAN finite displacements for the vibrations and the Born charges, by forces and Berry phases, and HSE06 perturbation theory for the electronic permittivity, at 0 K, in its magnetic order", "program": "dft", "known_error": "In our tests of this method on magnetic insulators in which HSE06 gave a value, most of them with a U, the electronic permittivity was typically 5% from the measured one (12 crystals, whose mean errors reached 10%), and the static one typically 7% (15, many measured at room temperature, whose mean errors reached 21%), but no tested crystal had a moment on a 4d or 5d metal."}, "notes": ["Perturbation theory here doesn't take r²SCAN with spin, so the electronic permittivity is HSE06's, on the same structure.", "The indices and the reflectance, at normal incidence, hold well below the gap and above the vibrations, and the polarisability is by Clausius and Mossotti's relation. A single permittivity is a mean over directions, and the single index and the reflectance follow from the mean electronic permittivity. The principal indices are listed lowest first, and the birefringence is their spread.", "Tensors have x along a and y in the plane of a and b, and a Born tensor is that of the atom at its site's listed position, with a row for each direction of the field. An element's sites are numbered in the structure's order.", "The listed frequencies are harmonic, at Γ and transverse, with each degenerate set given once, and a negative one is imaginary. Stability away from Γ wasn't calculated.", "The remaining notes are on the crystal's structure and ground state.", "r²SCAN can choose the wrong magnetic order, or give one to a crystal that really has none."], "caution": "Some of these results are doubtful; see the notes after them.", "structure": {"cell": {"a": 7.992, "b": 10.203, "c": 6.332, "beta": 107.69}, "sites": [["Ag", "4e", 0, 0.1122, 0.25], ["Ca", "4e", 0, 0.5944, 0.25], ["C", "8f", 0.2464, 0.1504, 0.7335], ["O", "8f", 0.1263, 0.4089, 0.1277], ["O", "8f", 0.1287, 0.0783, 0.5974], ["O", "8f", 0.2335, 0.2751, 0.7286]], "relaxed_in": "r²SCAN", "starting_structure": "a calculated one from the Alexandria database"}, "values": {"static_permittivity": null, "electronic_permittivity": 5.01, "ionic_permittivity": null, "refractive_index": 2.24, "principal_refractive_indices": [1.725, 1.919, 2.894], "birefringence": 1.169, "reflectance_below_the_gap": 0.146, "electronic_polarisability_Å3_per_formula_unit": 16.8, "static_permittivity_tensor": null, "electronic_permittivity_tensor": [[3.47, 0, 1.56], [0, 3.68, 0], [1.56, 0, 7.88]], "born_charges_e": [{"site": "Ag", "mean": 2.72, "tensor": [[2.01, 0, 0.56], [0, 1.97, 0], [0.79, 0, 4.19]]}, {"site": "Ca", "mean": 2.87, "tensor": [[2.72, 0, 0.25], [0, 2.35, 0], [0.72, 0, 3.53]]}, {"site": "C", "mean": 2.84, "tensor": [[1.37, 1.19, 1.33], [-0.24, 4.49, 0.19], [2.0, 3.7, 2.67]]}, {"site": "O1", "mean": -2.14, "tensor": [[-1.62, 0.32, -0.9], [0.3, -1.64, 0.19], [-2.23, 0.01, -3.16]]}, {"site": "O2", "mean": -1.67, "tensor": [[-0.8, -0.86, -0.77], [-0.45, -1.77, -0.92], [0.3, -1.01, -2.45]]}, {"site": "O3", "mean": -1.82, "tensor": [[-1.32, -0.54, -0.06], [-0.1, -3.24, 0.02], [-0.82, -2.3, -0.91]]}], "infrared_active_frequencies_cm-1": [55, 64, 97, 136, 141, 168, 170, 172, 177, 246, 254, 283, 290, 323, 328, 665, 678, 696, 698, 833, 837, 1085, 1085, 1339, 1376, 1444, 1473], "permittivity_that_each_adds": null, "other_optical_frequencies_cm-1": [-50, 88, 93, 109, 122, 126, 132, 141, 186, 191, 209, 224, 264, 276, 285, 290, 314, 326, 677, 683, 699, 702, 836, 841, 1095, 1097, 1364, 1415, 1459, 1494], "highest_polar_longitudinal_frequency_cm-1": 1626}, "ground_state": {"method": "r²SCAN", "program": "dft", "energy_above_hull_meV_per_atom": 35, "magnetic_order": "antiferromagnetic"}, "notes_on_the_results": {"notes": ["The static permittivity is too unsure to count as a result. A vibration at Γ is imaginary, at 50i cm⁻¹, so in r²SCAN the crystal would distort, unless zero-point motion or heat holds it. The ions' response holds only at a minimum. Moving the atoms along the vibration at 50i cm⁻¹ would lower the space group to P-1. As calculated, the static permittivity would be 9.78 along b, and from 7.63 to 47.0 in the plane of a and c, with a mean of 21.5.", "The lowest optical vibration's kinetic energy is 72% O and 20% Ag, and the highest one's 71% C and 29% O.", "By site, the lowest vibration's kinetic energy is 52% O2, 20% Ag and 16% O3.", "Where the gap without exact exchange is narrow or closed, as it is here, HSE06's electronic permittivity can be far off.", "Whether it has a gap depends on its magnetic state, since it is a metal in at least one other that was tried.", "The structure's symmetry forbids piezoelectricity.", "A comparison in PBEsol, with a U of 5 eV on Ag, on the crystal relaxed again, gave no result. In PBEsol+U the crystal has no gap, so it screens a steady field completely. That relaxation, and any run in PBEsol with phonons or Berry phases, count in this record's times, but not in its values.", "The remaining notes are on the crystal's structure and ground state.", "Without a U, the gap in r²SCAN of a compound with moments on an open d shell can be several times too narrow."]}, "run_times": {"this_property": ["r²SCAN finite-difference Γ-point phonons with their ground state (40 atoms, 90 k-points, spin-polarised): 1.7 h on 16 vCPUs (AMD EPYC).", "r²SCAN single point with Berry-phase polarisation, 31 runs (40 atoms, 120 k-points, spin-polarised): 27 s to 2.1 min each on 16 vCPUs (AMD EPYC), summing to 51 min.", "HSE06 single point (40 atoms, 20 k-points, spin-polarised): 79 s on 16 vCPUs (AMD EPYC).", "HSE06 DFPT permittivity and Born charges with their ground state (40 atoms, 20 k-points, further k-points of its own for the field's response, spin-polarised): 11 min on 32 vCPUs (AMD EPYC).", "PBEsol+U single point, 2 runs (40 atoms, 20 k-points, spin-polarised): 21 to 26 s each on 4 vCPUs (AMD EPYC).", "PBEsol+U single point, 2 runs: 18 s (20 atoms, 360 k-points) and 31 s (40 atoms, 180 k-points) on 16 vCPUs (AMD EPYC).", "PBEsol+U search for the lowest filling of the orbitals (40 atoms, 6 k-points, spin-polarised, light settings): 17 s on 4 vCPUs (AMD EPYC).", "PBEsol+U relaxation, 3 runs (40 atoms): from 25 s (90 k-points, 2 steps) to 60 s (40 k-points, spin-polarised, 11 steps) on 16 vCPUs (AMD EPYC), summing to 2.3 min.", "PBEsol+U single point with band energies, 2 runs (20 atoms, 360 k-points): 13 s (bands at 30 k-points) and 26 s (bands at 264 k-points) on 16 vCPUs (AMD EPYC).", "Together these used 48 vCPU-hours."]}}